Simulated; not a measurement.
{"formula": "BaAu2O4", "space_group": "I4_1/a", "property": "elastic stiffness", "method": {"name": "r²SCAN, from the stresses under strains of about 1% with the atoms relaxed, at 0 K", "program": "dft", "known_error": "In our tests of r²SCAN on semiconductors and insulators without moments, the bulk modulus was typically 6% from the measured one (167 crystals), and the shear modulus 4%, mostly too high (57)."}, "notes": ["The constants are the independent ones, in Voigt's notation, with x along a and y in the plane of a and b.", "The first three moduli are a polycrystal's, as Hill's means of Reuss's and Voigt's bounds, and they give the sound speeds and the Debye temperature. The hydrostatic bulk modulus is a single crystal's, in the limit of zero pressure. The minimum conductivity is Cahill's estimate of what vibrations alone would carry in the same solid fully disordered, at high temperature, and isn't the crystal's.", "An elastically stable crystal can still have unstable vibrations.", "The values leave out spin–orbit coupling.", "The remaining notes are on the crystal's structure and ground state.", "In our tests on compounds of Rh, Ir, Pd, Pt or Au with oxygen or a halogen, the gap in r²SCAN was typically 30 to 50% narrower than HSE06's, which may itself be too wide."], "structure": {"origin_choice": 2, "cell": {"a": 6.472, "c": 10.27}, "sites": [["Ba", "4a", 0, 0.25, 0.125], ["Au", "8d", 0, 0, 0.5], ["O", "16f", 0.1491, 0.0153, 0.3291]], "relaxed_in": "r²SCAN", "starting_structure": "a measured one from the Crystallography Open Database"}, "values": {"bulk_modulus_GPa": 104, "shear_modulus_GPa": 34.0, "young_modulus_GPa": 91.9, "poisson_ratio": 0.35, "elastically_stable": true, "elastic_constants_GPa": {"C11": 126, "C12": 71.6, "C13": 87.7, "C33": 240, "C44": 38.1, "C66": 32.0, "C16": 15.7}, "density_g_per_cm3": 9.19, "hydrostatic_bulk_modulus_GPa": 98.2, "bulk_modulus_bounds_GPa": [98.2, 110], "shear_modulus_bounds_GPa": [29.9, 38.0], "universal_anisotropy_index": 1.5, "bulk_over_shear_modulus": 3.06, "young_moduli_along_x_y_z_GPa": [60.8, 60.8, 163], "linear_compressibilities_along_x_y_z_per_TPa": [4.74, 4.74, 0.7], "longitudinal_sound_speed_km_per_s": 4.03, "transverse_sound_speed_km_per_s": 1.92, "mean_sound_speed_km_per_s": 2.16, "debye_temperature_K": 259, "minimum_lattice_thermal_conductivity_W_per_m_K": 0.71}, "ground_state": {"method": "r²SCAN", "program": "dft", "energy_above_hull_meV_per_atom": 0, "magnetic_order": "none"}, "run_times": {"this_property": ["r²SCAN relaxation in a fixed cell for the elastic constants, 3 runs (14 atoms, 5×5×5 k-mesh): from 17 s (1 step) to 35 s (4 steps) on 4 vCPUs (Intel Xeon 6975P-C), summing to 80 s.", "r²SCAN relaxation in a fixed cell for the elastic constants, 2 runs (14 atoms, 5×5×5 k-mesh, 4 steps): 4 s each on one H100 GPU.", "Together these used 5.3 vCPU-minutes and 7 s of an H100."]}}